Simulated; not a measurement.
{"formula": "Nb2RhSi2", "space_group": "C2/m", "property": "orbital make-up of the electronic states", "method": {"name": "r²SCAN, with Löwdin's projections of the states", "program": "our DFT code", "known_error": "In our tests on 61 crystals, our DFT code and VASP agreed within 0.05 eV on a centre and 1 point on a share nine times in ten, but another choice of orbitals often changes a share by 10 to 60% of itself, and typically moves a centre by 0.1 eV, or by 0.3 for an early metal's d and 0.7 for a metal's p."}, "notes": ["Our DFT code projects the states on free atoms' orbitals, made orthogonal by Löwdin's method, and our own script averages over energy, so counts and shares are approximate.", "A shell's centre is the mean energy of the middle 80% of its filled states, over all its element's atoms, and its marks are the means around their 10% and 90% points. Its count includes its share of the bonds, so a formally empty shell has one too.", "Energies are from the Fermi level, and states are counted down to −12 eV, or −17 for Nb 4d and Si 3p. A shell may have gaps between its marks, so its centre is a mean and needn't be a level. Weight in a distant band can pull a mark far out, and the centre too.", "Densities of states are of both spins, and are converged to about 5%, except beside narrow peaks and in dips. Those at the Fermi level are averaged over about 0.1 eV, so beside a steep edge they take in its tail.", "The rest of the states lies in shells that aren't named, such as most elements' outer s, or in no orbital, as between the atoms. Most metals' empty p shells aren't projected on, so their neighbours' counts and shares take in part of that weight."], "structure": {"cell": {"a": 10.051, "b": 3.74, "c": 9.205, "beta": 119.1}, "sites": [["Nb", "4i", 0.0223, 0, 0.1846], ["Nb", "4i", 0.1904, 0, 0.6009], ["Rh", "4i", 0.2866, 0, 0.1369], ["Si", "4i", 0.3661, 0, 0.933], ["Si", "4i", 0.4745, 0, 0.6137]], "relaxed_in": "r²SCAN", "starting_structure": "a calculated one from the Alexandria database"}, "values": {"filled_shells": {"Nb 4d": {"electrons_per_atom": 4.3, "centre_eV": -2.57, "lower_mark_eV": -6.3, "upper_mark_eV": -0.5}, "Rh 4d": {"electrons_per_atom": 8.4, "centre_eV": -3.62, "lower_mark_eV": -5.9, "upper_mark_eV": -1.2}, "Si 3p": {"electrons_per_atom": 2.8, "centre_eV": -4.2, "lower_mark_eV": -7.1, "upper_mark_eV": -1.6}}, "states_at_the_fermi_level_per_eV_per_atom": 0.36, "mean_states_per_eV_per_atom_in_ranges_from_the_fermi_level": {"−1.5 to 0 eV": 0.57, "−0.3 to 0 eV": 0.56, "0 to 0.3 eV": 0.38, "0 to 1.5 eV": 0.54}, "shares_at_the_fermi_level_percent": {"Nb 4d": 66, "Rh 4d": 19, "Si 3p": 9, "the rest": 6}, "states_at_the_fermi_level_per_eV_per_atom_of_its_element": {"Nb 4d": 0.59, "Rh 4d": 0.35, "Si 3p": 0.081}}, "ground_state": {"method": "r²SCAN", "program": "our DFT code", "energy_above_hull_meV_per_atom": 57, "magnetic_order": "none"}, "notes_on_the_results": {"notes": ["Within 1.5 eV of the Fermi level the density of states, per eV and atom and averaged over about 0.1 eV, is highest (0.77) at the upper end of that range. Within 1.5 eV of the Fermi level it is lowest (0.33) at +0.05 eV."]}, "run_times": {"this_property": ["Our DFT code, r²SCAN single point with density of states (10 atoms, 10×10×10 k-mesh, 19×19×19 k-mesh for the density of states): 87 s on 16 vCPUs (AMD EPYC)."]}}